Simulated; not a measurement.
{"formula": "Mg2Cu3Ga4", "space_group": "Fmmm", "property": "electric field gradients and quadrupole couplings", "method": {"name": "r²SCAN", "program": "dft", "known_error": "In our tests on 74 crystals, 83 quadrupole couplings of various elements lay typically 10% from the measured ones, and within 25% four times in five, though small ones can be far off."}, "notes": ["The gradients are for atoms at rest. Vzz is the tensor's principal value of largest size. A coupling is the size of eQVzz/h, for the isotope's tabulated quadrupole moment Q (Stone, IAEA, INDC(NDS)-0833, 2021). A site's number counts its element's sites in the structure's order."], "caution": "Some of these results are doubtful; see the notes after them.", "values": {"sites": {"Mg": {"Vzz_1e21_V_per_m2": -0.39, "asymmetry": 0.45, "isotope": "25Mg", "quadrupole_coupling_size_MHz": 1.88, "highest_NQR_line_MHz": 0.543}, "Cu1": {"Vzz_1e21_V_per_m2": -2.82, "asymmetry": 0.85, "Vzz_axis": "along b", "isotope": "63Cu", "quadrupole_coupling_size_MHz": 15.0, "highest_NQR_line_MHz": 8.37}, "Cu2": {"Vzz_1e21_V_per_m2": -2.1, "asymmetry": 0.41, "Vzz_axis": "at 24° to its shortest bond (to Cu)", "isotope": "63Cu", "quadrupole_coupling_size_MHz": 11.2, "highest_NQR_line_MHz": 5.75}, "Ga": {"Vzz_1e21_V_per_m2": -6.81, "asymmetry": 0.72, "isotope": "69Ga", "quadrupole_coupling_size_MHz": 28.2, "highest_NQR_line_MHz": 15.3}}}, "structure": {"cell": {"a": 5.277, "b": 8.464, "c": 12.397}, "sites": [["Mg", "8i", 0, 0, 0.3797], ["Cu", "4a", 0, 0, 0], ["Cu", "8e", 0.25, 0.25, 0], ["Ga", "16m", 0, 0.165, 0.1665]], "relaxed_in": "r²SCAN", "starting_structure": "a calculated one from the Alexandria database"}, "ground_state": {"method": "r²SCAN", "program": "dft", "energy_above_hull_meV_per_atom": 41, "magnetic_order": "none"}, "notes_on_the_results": {"notes": ["By Löwdin's projections, Cu1's d orbitals hold 9.75 electrons, and dxy + dx²−y² − (dxz + dyz)/2 − dz² is +0.02, with z along the axis of Vzz; Cu2's d orbitals hold 9.75 electrons, and dxy + dx²−y² − (dxz + dyz)/2 − dz² is +0.01, with z along the axis of Vzz. These counts move charge from anions to cations, so they compare only between sites with like neighbours, and to about 0.03 electron. A positive imbalance makes Vzz more positive, but uneven p orbitals, which aren't counted, often outweigh it.", "At Mg and Ga, a coarser mesh of k-points may change the gradient by up to a quarter, or by 0.04 × 10²¹ V/m² where it is small.", "Where the asymmetry is near 1, Vzz's sign and axis say little."]}, "run_times": {"this_property": ["r²SCAN single point with electric field gradients, 2 runs (9 atoms): 15 s (1,440 k-points) and 24 s (3,072 k-points) on 16 vCPUs (AMD EPYC).", "r²SCAN single point (9 atoms, 720 k-points): 44 s on 4 vCPUs (AMD EPYC).", "Together these used 13 vCPU-minutes."]}}